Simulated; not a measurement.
{"formula": "LaAg(CO3)2", "space_group": "C2/c", "property": "phonon spectrum", "method": {"name": "harmonic phonons by finite displacements in r²SCAN", "program": "Our DFT code for the forces and phonopy 4.13 for the dynamical matrices, with our own scripts for the force constants, their interpolation and the sums", "known_error": "In our tests of r²SCAN, 11 of 136 crystals with a measured structure had an imaginary mode, and in 7 crystals whose lowest mode was at 20i to 73i cm⁻¹, VASP's lay within 9 cm⁻¹ of it. Those tests had phonopy's usual interpolation, and not this one, which hasn't been tested against measurement. It's least sure for the softest sound waves, which it can make too stiff or too soft, above all in layers, chains or molecules."}, "notes": ["The LO–TO splitting is from Born charges and ε∞ found by perturbation theory in our DFT code with r²SCAN.", "The optical frequencies at Γ are without the shift of the longitudinal modes.", "The zone's boundary is listed only where a wave doubles the cell.", "A negative frequency is an imaginary one.", "Wavevectors q are in the reciprocal axes of the conventional cell.", "The remaining notes are on the crystal's structure and ground state.", "r²SCAN puts Cu's and Ag's filled d levels too high, so such a compound's gap is typically 0.8 to 1.5 eV too narrow, and can close."], "caution": "Some of these results are doubtful; see the notes after them.", "structure": {"cell": {"a": 10.209, "b": 8.422, "c": 7.611, "beta": 122.92}, "sites": [["Ag", "4e", 0, 0.0685, 0.25], ["La", "4e", 0, 0.5995, 0.25], ["C", "8f", 0.2433, 0.3719, 0.2931], ["O", "8f", 0.1013, 0.3781, 0.1309], ["O", "8f", 0.151, 0.1992, 0.7146], ["O", "8f", 0.2312, 0.0546, 0.5424]], "relaxed_in": "r²SCAN", "starting_structure": "a calculated one from the Alexandria database"}, "values": {"has_imaginary_modes": null, "highest_frequency_cm-1": 1596, "optical_frequencies_at_gamma_cm-1": [38, 47, 50, 55, 67, 73, 87, 90, 99, 108, 114, 114, 128, 131, 134, 138, 139, 141, 153, 173, 175, 180, 184, 194, 200, 231, 242, 245, 246, 285, 305, 313, 316, 666, 670, 672, 676, 756, 756, 756, 769, 818, 822, 822, 825, 1102, 1104, 1105, 1108, 1364, 1389, 1398, 1411, 1476, 1486, 1507, 1521], "highest_longitudinal_frequency_at_gamma_cm-1": 1595, "frequencies_at_zone_boundary_cm-1": {"q = (1/2, 1/2, 0)": [23, 37, 44, 44, 50, 59, 71, 79, 86, 98, 105, 113, 116, 117, 121, 128, 134, 135, 138, 147, 151, 159, 173, 175, 187, 200, 209, 215, 238, 238, 263, 265, 277, 292, 322, 342, 669, 670, 673, 674, 747, 750, 757, 766, 821, 822, 823, 824, 1103, 1105, 1106, 1107, 1382, 1388, 1402, 1410, 1492, 1503, 1507, 1572], "q = (1/2, 1/2, 1/2)": [24, 32, 45, 45, 51, 57, 73, 74, 89, 95, 101, 104, 117, 118, 124, 131, 136, 138, 150, 152, 154, 160, 164, 164, 184, 196, 208, 227, 236, 239, 259, 274, 278, 289, 324, 333, 669, 671, 672, 674, 749, 753, 757, 762, 819, 821, 824, 826, 1103, 1104, 1107, 1108, 1375, 1378, 1404, 1410, 1492, 1501, 1534, 1555], "q = (0, 0, 1/2)": [28, 28, 41, 41, 47, 47, 71, 71, 79, 79, 95, 95, 116, 116, 122, 122, 134, 134, 140, 140, 153, 153, 177, 177, 185, 185, 208, 208, 237, 237, 243, 243, 300, 300, 316, 316, 669, 669, 673, 673, 752, 752, 768, 768, 819, 819, 825, 825, 1104, 1104, 1106, 1106, 1377, 1377, 1433, 1433, 1487, 1487, 1522, 1522], "q = (1, 0, 0)": [30, 44, 46, 47, 48, 72, 78, 89, 91, 98, 107, 109, 118, 123, 124, 130, 132, 147, 148, 151, 173, 176, 178, 183, 183, 199, 218, 221, 233, 242, 264, 269, 308, 308, 312, 313, 671, 671, 672, 673, 750, 750, 751, 752, 818, 822, 825, 827, 1104, 1105, 1107, 1107, 1372, 1379, 1394, 1413, 1479, 1482, 1561, 1589], "q = (1, 0, 1/2)": [41, 41, 43, 43, 72, 72, 87, 87, 91, 91, 99, 99, 126, 126, 129, 129, 146, 146, 150, 150, 164, 164, 172, 172, 195, 195, 218, 218, 238, 238, 257, 257, 304, 304, 327, 327, 671, 671, 672, 672, 748, 748, 754, 754, 819, 819, 826, 826, 1105, 1105, 1106, 1106, 1385, 1385, 1398, 1398, 1482, 1482, 1576, 1576]}, "dispersion_cm-1": {"(ζ, 0, 0)": {"ζ = 0": [0, 0, 0, 38, 47, 50, 55, 67, 73, 87, 90, 105, 108, 114, 115, 128, 131, 138, 139, 140, 142, 153, 173, 180, 180, 184, 194, 200, 231, 245, 246, 273, 285, 305, 316, 355, 666, 670, 672, 676, 756, 756, 756, 769, 817, 822, 822, 825, 1102, 1104, 1105, 1108, 1389, 1398, 1411, 1416, 1476, 1507, 1521, 1565], "ζ = 1/2*": [36, 43, 46, 48, 66, 70, 79, 81, 85, 89, 100, 112, 113, 115, 122, 127, 129, 132, 139, 145, 154, 161, 173, 181, 182, 202, 204, 211, 236, 242, 262, 267, 278, 293, 321, 345, 669, 670, 672, 676, 748, 751, 756, 764, 818, 822, 823, 826, 1104, 1104, 1106, 1108, 1380, 1387, 1405, 1414, 1480, 1491, 1543, 1575], "ζ = 1": [30, 44, 46, 47, 48, 72, 78, 89, 91, 98, 107, 109, 118, 123, 124, 130, 132, 147, 148, 151, 173, 176, 178, 183, 183, 199, 218, 221, 233, 242, 264, 269, 308, 308, 312, 313, 671, 671, 672, 673, 750, 750, 751, 752, 818, 822, 825, 827, 1104, 1105, 1107, 1107, 1372, 1379, 1394, 1413, 1479, 1482, 1561, 1589]}, "(0, ζ, 0)": {"ζ = 0": [0, 0, 0, 38, 47, 50, 55, 67, 73, 90, 99, 104, 108, 114, 114, 128, 134, 134, 138, 139, 141, 153, 173, 175, 182, 184, 194, 217, 231, 242, 246, 284, 305, 313, 316, 323, 667, 670, 672, 676, 756, 756, 756, 769, 822, 822, 825, 825, 1103, 1104, 1105, 1108, 1364, 1389, 1399, 1411, 1476, 1486, 1507, 1566], "ζ = 1/6*": [-4, 21, 22, 41, 48, 51, 58, 72, 78, 89, 102, 105, 108, 114, 115, 126, 132, 135, 138, 142, 144, 152, 168, 179, 179, 188, 196, 217, 232, 242, 248, 285, 304, 312, 316, 321, 667, 670, 672, 676, 755, 756, 756, 768, 821, 822, 825, 825, 1103, 1104, 1105, 1108, 1364, 1387, 1401, 1410, 1481, 1485, 1506, 1567], "ζ = 1/2*": [11, 39, 42, 48, 49, 76, 77, 84, 90, 96, 99, 109, 114, 117, 117, 123, 132, 142, 142, 146, 157, 157, 163, 177, 185, 197, 206, 218, 236, 240, 255, 290, 293, 310, 315, 315, 668, 671, 672, 675, 752, 753, 755, 761, 820, 823, 824, 826, 1104, 1104, 1106, 1107, 1368, 1381, 1403, 1408, 1480, 1498, 1517, 1576], "ζ = 1": [30, 44, 46, 47, 48, 72, 78, 89, 91, 98, 107, 109, 118, 123, 124, 130, 132, 147, 148, 151, 173, 176, 178, 183, 183, 199, 218, 221, 233, 242, 264, 269, 308, 308, 312, 313, 671, 671, 672, 673, 750, 750, 751, 752, 818, 822, 825, 827, 1104, 1105, 1107, 1107, 1372, 1379, 1394, 1413, 1479, 1482, 1561, 1589]}, "(0, 0, ζ)": {"ζ = 0": [0, 0, 0, 38, 47, 50, 55, 67, 73, 87, 90, 103, 108, 114, 126, 128, 131, 135, 138, 139, 141, 153, 173, 180, 184, 194, 199, 200, 231, 243, 245, 246, 285, 305, 316, 358, 666, 671, 672, 676, 756, 756, 756, 769, 817, 822, 823, 825, 1102, 1105, 1105, 1108, 1389, 1398, 1411, 1447, 1476, 1507, 1508, 1521], "ζ = 1/4": [-3, 27, 34, 47, 51, 54, 58, 64, 81, 88, 95, 96, 113, 116, 123, 125, 128, 133, 135, 139, 150, 161, 167, 180, 186, 190, 197, 204, 233, 240, 244, 246, 277, 306, 323, 343, 668, 670, 672, 676, 753, 754, 760, 771, 818, 821, 824, 825, 1103, 1104, 1105, 1108, 1381, 1389, 1418, 1446, 1476, 1500, 1514, 1523], "ζ = 1/2": [28, 28, 41, 41, 47, 47, 71, 71, 79, 79, 95, 95, 116, 116, 122, 122, 134, 134, 140, 140, 153, 153, 177, 177, 185, 185, 208, 208, 237, 237, 243, 243, 300, 300, 316, 316, 669, 669, 673, 673, 752, 752, 768, 768, 819, 819, 825, 825, 1104, 1104, 1106, 1106, 1377, 1377, 1433, 1433, 1487, 1487, 1522, 1522]}}, "density_of_states": {"bin_width_cm-1": 100, "percent_of_modes": [18, 25, 13, 4, 0, 0, 7, 7, 7, 0, 0, 7, 0, 4, 5, 4], "percent_imaginary": "<0.1"}, "mean_frequency_cm-1": null, "zero_point_energy_meV_per_atom": null, "vibrational_entropy_J_per_K_mol_atoms": null, "isochoric_heat_capacity_J_per_K_mol_atoms": null}, "ground_state": {"method": "r²SCAN", "program": "our DFT code", "energy_above_hull_meV_per_atom": 34, "magnetic_order": "none"}, "notes_on_the_results": {"notes": ["The force constants are from frozen waves at 6 distinct wavevectors, on a superlattice that is at least 13 Å across. One more wave was calculated, where the interpolation was imaginary. One further wave was calculated apart, and the interpolation doesn't use it.", "For the interpolation, each force constant, apart from the dipoles' part, which is summed by Ewald's method, is shared among its pair's periodic images, with weights that fall as the seventh power of their distance, and the shares are then adjusted to meet Born and Huang's conditions of rotational invariance and zero stress. That leaves the modes at the superlattice's own wavevectors as they were calculated.", "Calculated apart, the lowest mode is 3i cm⁻¹ at q = (0, 0, 1/4), where the interpolation gives 7i, and 6 cm⁻¹ at q = (0, 1/3, 0), where the interpolation gives 2.", "It isn't settled whether any mode is imaginary. The lowest calculated mode is 3i cm⁻¹ at q = (0, 0, 1/4). That mode's stiffness is within the calculation's noise of zero. It has 48% of its kinetic energy on La, 27% on O and 20% on Ag, and moves the atoms mostly along b.", "The sums over the modes don't count as values, since they need every mode to be real, which is in doubt. With every imaginary mode taken as a real one of the same size, the sums over the zone give a mean frequency of 511 cm⁻¹, a zero-point energy of 95.0 meV per atom, and at 298 K an entropy of 23.1 and a heat capacity of 16.4 J/(K·mol of atoms). The lowest gap in the spectrum runs from 360 to 666 cm⁻¹.", "The dispersion's lines are in the reciprocal axes of the conventional cell, and run from Γ up to the wave that doubles the primitive cell. A point with * is interpolated, which is least sure for the lowest branches, and can make a real mode imaginary, or an imaginary one real. At ζ = 0 the longitudinal modes have their shift for that direction. A mode with * that lies below the lowest calculated one may be the interpolation's own error. Here the interpolation may well make the lowest modes too soft."]}, "run_times": {"this_property": ["Our DFT code, r²SCAN single point, 3 runs (20 atoms): from 15 s (60 k-points) to 18 s (54 k-points) on 4 vCPUs (AMD EPYC), summing to 49 s.", "Our DFT code, r²SCAN single point, 169 runs: from 7 s (20 atoms, 4×4×4 k-mesh) to 73 s (120 atoms, 9 k-points) on 16 vCPUs, summing to 72 min.", "Our DFT code, r²SCAN DFPT permittivity and Born charges with their ground state (20 atoms, 36 k-points, further k-points of its own for the field's response): 16 s on 16 vCPUs (AMD EPYC).", "phonopy, phonon spectrum and thermal properties from given force constants (20 atoms): 9 s on 4 vCPUs (AMD EPYC).", "phonopy, phonon spectrum and thermal properties from given force constants (20 atoms): 65 s on 1 vCPU (Intel Xeon).", "phonopy, phonon density of states from given force constants (20 atoms): 20 s on 1 vCPU (Intel Xeon).", "phonopy, phonon dispersion from given force constants (20 atoms): 1 s on 1 vCPU (Intel Xeon).", "Together these used 19 vCPU-hours."]}}